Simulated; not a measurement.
{"formula": "Ge2SeS", "space_group": "R3m", "property": "a calculation that gave no result", "of": {"calculation": "the study of a defect", "settings": {"put": "vacancy", "on": "Se", "light": true}}, "method": {"name": "the study of a defect, for the crystal as relaxed in r²SCAN+rVV10", "program": "VASP 6.6.1"}, "caution": "The crystal's structure or ground state is in some doubt; see the notes after the results.", "structure": {"cell": {"a": 3.591, "c": 26.787}, "sites": [["Ge", "3a", 0, 0, 0], ["Ge", "3a", 0, 0, 0.164], ["Se", "3a", 0, 0, 0.5513], ["S", "3a", 0, 0, 0.3819]], "relaxed_in": "r²SCAN+rVV10", "starting_structure": "a calculated one from the Alexandria database"}, "ground_state": {"method": "r²SCAN+rVV10", "program": "our DFT code", "energy_above_hull_meV_per_atom": 96, "magnetic_order": "none"}, "notes_on_the_results": {"notes": ["The perfect supercell's relaxation ran out of time or didn't settle.", "The remaining notes are on the crystal's structure and ground state.", "Another structure of this formula, one from the Materials Project in space group Pmc2_1, lies 65 meV per atom below the crystal.", "In r²SCAN+rVV10, a gap as narrow as this crystal's is often half the real one, or less."]}, "run_times": {"this_calculation": ["Our DFT code, r²SCAN single point, 2 runs (4 atoms): 6 s (100 k-points) and 9 s (432 k-points) on 4 vCPUs (AMD EPYC).", "Our DFT code, r²SCAN single point with band energies, 2 runs (4 atoms, 338 k-points): 9 s (bands at 26 k-points) and 13 s (bands at 145 k-points) on 4 vCPUs (AMD EPYC).", "Our DFT code, HSE06 single point with band energies (4 atoms, 169 k-points, bands at 3 k-points): 61 s on 16 vCPUs (AMD EPYC).", "Our DFT code, r²SCAN single point with band energies (4 atoms, 256 k-points, bands at 4 k-points): 7 s on 4 vCPUs (AMD EPYC).", "Our DFT code, r²SCAN DFPT Γ-point phonons, permittivity and Born charges with their ground state (4 atoms, 338 k-points, further k-points of its own for the field's response): 25 s on 16 vCPUs (AMD EPYC)."]}}